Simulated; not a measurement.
{"formula": "HfVInC", "space_group": "P6_3mc", "property": "electric field gradients and quadrupole couplings", "method": {"name": "r²SCAN", "program": "dft", "known_error": "In our tests on 74 crystals, none a known magnet or with a U, 83 quadrupole couplings lay typically 10% from the measured ones, but small ones can be far off, and in four salts with nearly degenerate d orbitals Fe's Mössbauer splittings were mostly 1.6 to 3 times too large."}, "notes": ["The gradients are for atoms at rest. Vzz is the tensor's principal value of largest size. A coupling is the size of eQVzz/h, for the isotope's tabulated quadrupole moment Q (Stone, IAEA, INDC(NDS)-0833, 2021).", "Spin–orbit coupling is left out, which can move the gradients at and beside Hf and In. In our tests it moved some heavy elements' by next to nothing, and Bi's in Bi₂Se₃ by over half.", "The gradients are those of the magnetic state, whose order, uneven filling of the orbitals or slight distortion can give a site a gradient or an asymmetry that the structure's symmetry forbids. Where it makes a site's atoms differ, the largest is given. An NQR line leaves out the hyperfine field of that order, which would split it.", "The remaining notes are on the crystal's structure and ground state.", "r²SCAN can give a metal moments that are too large, or that the real one lacks, and can choose the wrong order."], "caution": "Some of these results are doubtful; see the notes after them.", "values": {"sites": {"Hf": {"Vzz_1e21_V_per_m2": 16.4, "asymmetry": 0.0, "isotope": "177Hf", "quadrupole_coupling_size_MHz": 1335, "highest_NQR_line_MHz": 286}, "V": {"Vzz_1e21_V_per_m2": 0.11, "asymmetry": 0.0, "isotope": "51V", "quadrupole_coupling_size_MHz": 0.137, "highest_NQR_line_MHz": 0.029}, "In": {"Vzz_1e21_V_per_m2": -22.9, "asymmetry": 0.0, "Vzz_axis": "along c", "isotope": "115In", "quadrupole_coupling_size_MHz": 427, "highest_NQR_line_MHz": 71.2}, "C": {"Vzz_1e21_V_per_m2": 0.04}}}, "structure": {"cell": {"a": 3.184, "c": 14.132}, "sites": [["Hf", "2b", "1/3", "2/3", 0], ["V", "2b", "1/3", "2/3", 0.3406], ["In", "2b", "1/3", "2/3", 0.6791], ["C", "2a", 0, 0, 0.4099]], "relaxed_in": "r²SCAN", "starting_structure": "a calculated one from the Open Quantum Materials Database"}, "ground_state": {"method": "r²SCAN", "program": "dft", "energy_above_hull_meV_per_atom": 68, "magnetic_order": "antiferromagnetic", "kind_of_order_is_decided_in_this_method": false}, "notes_on_the_results": {"notes": ["By Löwdin's projections, In's p orbital along the axis of Vzz holds 1.03 electrons, and the two across it 0.65 each on average. These counts move charge from anions to cations, so they compare only between sites with like neighbours, and to about 0.03 electron. In our tests such counts followed large changes of a gradient, but not always those of about 10%.", "At Hf, V and C, a coarser mesh of k-points may change the gradient by up to a quarter, or by 0.04 × 10²¹ V/m² where it is small.", "At C the asymmetry comes out as 0.00. Only Vzz is given as a value, and it shows only that the gradient is near zero, since in a metal so small a one may be mostly the k-mesh's noise.", "The remaining notes are on the crystal's structure and ground state.", "The magnetic order is undecided, since the lowest states are too close to rank with confidence."]}, "run_times": {"this_property": ["r²SCAN single point with electric field gradients, 2 runs (8 atoms, spin-polarised): 45 s (2,000 k-points) and 2.8 min (4,056 k-points) on 16 vCPUs.", "r²SCAN single point (8 atoms, 1,024 k-points, spin-polarised): 64 s on 16 vCPUs (Intel Xeon).", "Together these used 74 vCPU-minutes."]}}